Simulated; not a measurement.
{"formula": "Zr6Rh5Pt", "space_group": "Immm", "property": "plasma frequency and Fermi velocity", "method": {"name": "r²SCAN", "program": "The DFT code and BoltzTraP2 26.3.1", "known_error": "In our tests on 28 metals, its plasma frequencies missed the measured ones by 13% in the median and were mostly too high, most of all in the magnets Fe and FeSn, at 1.7 and 2.6 times the measured."}, "notes": ["BoltzTraP2 interpolated the bands from 2887 irreducible k-points. The sums over the Fermi surface are at 300 K, without spin–orbit coupling. The plasma frequency is Drude's, unscreened. All electrons are taken to have one mean free path λ, which isn't calculated. Correlations that make electrons heavier are left out."], "values": {"plasma_frequency_eV": 4.5, "rms_fermi_velocity_1e5_m_per_s": 4.26, "resistivity_times_mean_free_path_1e-16_ohm_m2": 11.0, "lowest_plasma_frequency_eV": 3.88, "highest_plasma_frequency_eV": 5.52, "resistivity_times_mean_free_path_along_best_axis_1e-16_ohm_m2": 7.36, "resistivity_times_mean_free_path_along_worst_axis_1e-16_ohm_m2": 14.7}, "structure": {"cell": {"a": 4.59, "b": 6.621, "c": 14.16}, "sites": [["Zr", "4g", 0, 0.2511, 0], ["Zr", "8l", 0, 0.2472, 0.3339], ["Rh", "2b", 0, 0.5, 0.5], ["Rh", "4i", 0, 0, 0.1586], ["Rh", "4j", 0.5, 0, 0.3157], ["Pt", "2c", 0.5, 0.5, 0]], "relaxed_in": "r²SCAN", "starting_structure": "a calculated one from the Alexandria database"}, "ground_state": {"method": "r²SCAN", "program": "dft", "energy_above_hull_meV_per_atom": 101, "magnetic_order": "none"}, "notes_on_the_results": {"notes": ["The plasma frequency is 5.52 eV along b, 3.89 along a and 3.88 along c, with a root mean square of 4.50. On their own k-mesh, these sums have 0.76 states per eV and atom at the Fermi level.", "The resistivity times λ is 7.36 × 10⁻¹⁶ Ω m² along b, 14.5 along a and 14.7 along c, with a harmonic mean of 11.0."]}, "run_times": {"this_property": ["r²SCAN single point with band energies, 13 runs (12 atoms, 192 k-points): from 12 s (bands at 65 k-points) to 2.1 min (bands at 722 k-points) on 16 vCPUs, summing to 7.1 min.", "BoltzTraP2, band interpolation and Boltzmann transport, 5 runs (12 atoms, 9 bands): from 3 s (65 irreducible k-points) to 49 s (2,887 irreducible k-points) on 4 vCPUs (AMD EPYC), summing to 70 s.", "Together these used 2.0 vCPU-hours."]}}